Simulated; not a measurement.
{"formula": "NaCu6InO8", "space_group": "Pm-3", "property": "magnetic ordering temperature, exchange couplings and magnons", "method": {"name": "r²SCAN linear response, with a classical Monte Carlo", "program": "The DFT code and UppASD 6.0.2"}, "notes": ["These values belong to the calculated collinear order, which may well not be the real one, and another order would have others.", "The spins are turned slightly, with all the electrons free to relax, and the energy is mapped on E = −Σ J e·e over pairs of unit vectors, so a positive J favours parallel spins.", "The response leaves out the U with which the crystal was relaxed.", "The model leaves out anisotropy, which can hold a collinear order against a small gain.", "The Curie–Weiss temperature is much rougher than an ordering temperature, and can have the wrong sign where couplings compete.", "A coupling's neighbours are the number of such pairs that an atom of its first site has, on average.", "With the same couplings, quantum spins S would have mean-field and Curie–Weiss temperatures (S + 1)/S times as large as these classical ones.", "The remaining notes are on the crystal's structure and ground state.", "In our tests on ten oxides and oxychlorides of divalent Cu, the gap in r²SCAN with a U missed measured ones by 0.4 eV on average, and was from 1.0 too narrow to 0.4 too wide.", "r²SCAN+U can choose the wrong magnetic order, or give one to a crystal that really has none."], "caution": "Some of these results are doubtful; see the notes after them.", "structure": {"cell": {"a": 5.51}, "sites": [["Na", "1a", 0, 0, 0], ["Cu", "6f", 0.2455, 0, 0.5], ["In", "1b", 0.5, 0.5, 0.5], ["O", "8i", 0.2583, 0.2583, 0.2583]], "relaxed_in": "r²SCAN+U (U = 3 eV on Cu)", "starting_structure": "a calculated one, made by putting other elements into a structure from the Materials Project or the Crystallography Open Database and relaxing it with the learned potential PET-OMat"}, "values": {"neel_temperature_K": null, "mean_field_temperature_K": null, "curie_weiss_temperature_K": -253, "model_keeps_the_order": false, "magnon_bandwidth_meV": null, "mean_spins_with_what_they_induce_μB": {"Cu": 0.76}, "chief_couplings": [{"pair": "Cu–Cu", "distance_Å": 2.71, "neighbours": 0.333, "spins": "parallel", "J_meV": 5.5}, {"pair": "Cu–Cu", "distance_Å": 2.71, "neighbours": 0.667, "spins": "half opposed", "J_meV": -0.6}, {"pair": "Cu–Cu", "distance_Å": 2.81, "neighbours": 0.333, "spins": "parallel", "J_meV": -5.0}, {"pair": "Cu–Cu", "distance_Å": 2.81, "neighbours": 0.333, "spins": "parallel", "J_meV": 4.6}, {"pair": "Cu–Cu", "distance_Å": 2.81, "neighbours": 0.333, "spins": "opposed", "J_meV": -1.4}, {"pair": "Cu–Cu", "distance_Å": 3.37, "neighbours": 8, "spins": "67% opposed", "J_meV": {"from": -10.8, "to": -4.6}}, {"pair": "Cu–Cu", "distance_Å": 5.13, "neighbours": 2.67, "spins": "half opposed", "J_meV": 1.2}, {"pair": "Cu–Cu", "distance_Å": 5.13, "neighbours": 4, "spins": "33% opposed", "J_meV": 0.7}, {"pair": "Cu–Cu", "distance_Å": 5.13, "neighbours": 1.33, "spins": "parallel", "J_meV": 0.2}, {"pair": "Cu–Cu", "distance_Å": 5.18, "neighbours": 8, "spins": "33% opposed", "J_meV": {"from": 0.2, "to": 3.0}}, {"pair": "Cu–Cu", "distance_Å": 5.51, "neighbours": 6, "spins": "67% opposed", "J_meV": {"from": -11.1, "to": -0.2}}, {"pair": "Cu–Cu", "distance_Å": 6.18, "neighbours": 4, "spins": "67% opposed", "J_meV": {"from": -2.6, "to": 0.5}}]}, "ground_state": {"method": "r²SCAN+U", "program": "dft", "energy_above_hull_meV_per_atom": 64, "magnetic_order": "antiferromagnetic"}, "notes_on_the_results": {"notes": ["In this calculation it is an insulator, with a gap of 0.35 eV. That is judged on a k-mesh, between whose points so narrow a gap may close.", "All of one atom's couplings add up to: Cu +32.7 meV. In such a sum each counts as positive where it favours this order. The model fades them out between 7 and 14 Å, and each sum is of the faded ones, though the chief couplings are given whole. Couplings that aren't listed change these sums markedly. Pairs that the crystal's symmetry relates have different couplings in this order, which no Heisenberg model on a rigid lattice would give. One cause may be that the order strains the cell, so that the pairs' lengths differ from those listed by up to 0.05 Å. The couplings are therefore averaged, and then add up to: Cu +35.2 meV. In the model, parallel spins lie 50 meV per spin above this order, with the structure held.", "Cooled in UppASD, the model ends in a spiral or canted state, 3.1 meV per spin below this order. That gain is 15.0% of the cooled state's energy. In that state the Cu–Cu pairs at 3.37 Å that are parallel in this order have a mean cosine of −0.53, and the Cu–Cu pairs at 3.37 Å that are opposed in this order have a mean cosine of −0.43. That is for the averaged couplings. With those that were calculated, a small turn lowers this order's energy markedly, so a canted state or another order may lie lower.", "In a classical Monte Carlo (UppASD) the cooled state orders at 73 K, against 164 K in mean field. Since that state isn't the collinear order that was calculated, neither of its temperatures is given as a value. Couplings from small turns may not hold so far from the calculated order, so they suggest only that turning some spins would lower it.", "The response is on a k-mesh of 90 points, with a smearing of 0.05 eV.", "On Cu, r²SCAN's magnons are probably too high, as Sr₂CuO₂Cl₂'s are by nearly half.", "The remaining notes are on the crystal's structure and ground state.", "In its magnetic order, a distortion strains the crystal by up to 0.2% and shifts atoms by up to 0.05 Å, which is averaged out in the structure that is given."]}, "run_times": {"this_property": ["r²SCAN single point (32 atoms, 48 k-points, spin-polarised, light settings): 16 s on 16 vCPUs (AMD EPYC).", "r²SCAN single point with exchange couplings (32 atoms, 90 k-points, spin-polarised): 4.0 min on 16 vCPUs (Intel Xeon).", "UppASD, classical Heisenberg Monte Carlo temperature scan with the model's ground state (12 spins and 2,532 couplings per cell, supercells of some thousands of spins): 6.8 min on 2 vCPUs (AMD EPYC).", "Together these used 82 vCPU-minutes."]}}